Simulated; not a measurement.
{"formula": "Sr2GaTaO6", "space_group": "C2/m", "property": "band gap", "method": {"name": "HSE06, without phonons or spin–orbit coupling, but for the values that name the coupling", "program": "dft"}, "notes": ["The change that spin–orbit coupling makes to the gap is from HSE06 made self-consistent with it."], "structure": {"cell": {"a": 9.651, "b": 5.574, "c": 5.592, "beta": 125.39}, "sites": [["Sr", "4i", 0.2503, 0, 0.7515], ["Ga", "2a", 0, 0, 0], ["Ta", "2d", 0, 0.5, 0.5], ["O", "4i", 0.25, 0, 0.2885], ["O", "8j", 0.0197, 0.25, 0.7695]], "relaxed_in": "r²SCAN", "starting_structure": "a calculated one from the Alexandria database"}, "values": {"band_gap_eV": 5.69, "gap_type": "direct", "valence_top_at": "Γ", "conduction_bottom_at": "Γ", "least_direct_gap_eV": 5.69, "band_gap_with_spin_orbit_eV": 5.61, "least_direct_gap_with_spin_orbit_eV": 5.61}, "ground_state": {"method": "r²SCAN", "program": "dft", "energy_above_hull_meV_per_atom": 0, "band_gap_eV": 4.6, "band_gap_with_spin_orbit_eV": 4.51, "magnetic_order": "none"}, "notes_on_the_results": {"on_the_method": {"known_error": "In our tests on 35 oxides of early transition metals to which it gave over 4 eV, HSE06's gap was always wider than the measured one, mostly an edge of absorption, by 1.0 eV on average."}}, "run_times": {"this_property": ["HSE06 single point with band energies (10 atoms, 48 k-points, bands at 7 k-points): 10 s on 16 vCPUs (AMD EPYC).", "HSE06 single point (10 atoms, 3×3×3 k-mesh): 7 s on 16 vCPUs (AMD EPYC).", "HSE06+SOC single point (10 atoms, 3×3×3 k-mesh): 22 s on 16 vCPUs (AMD EPYC).", "Together these used 10 vCPU-minutes."]}}